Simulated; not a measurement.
{"formula": "Y2ScZnN", "space_group": "P4/mmm", "property": "electric field gradients and quadrupole couplings", "method": {"name": "r²SCAN", "program": "dft", "known_error": "In our tests on 74 crystals, 83 quadrupole couplings of various elements lay typically 10% from the measured ones, and within 25% four times in five, though small ones can be far off."}, "notes": ["The gradients are for atoms at rest. Vzz is the tensor's principal value of largest size. A coupling is the size of eQVzz/h, for the isotope's tabulated quadrupole moment Q (Stone, IAEA, INDC(NDS)-0833, 2021)."], "caution": "Some of these results are doubtful; see the notes after them.", "structure": {"cell": {"a": 4.798, "c": 4.356}, "sites": [["Y", "2e", 0, 0.5, 0.5], ["Sc", "1a", 0, 0, 0], ["Zn", "1c", 0.5, 0.5, 0], ["N", "1b", 0, 0, 0.5]], "relaxed_in": "r²SCAN", "starting_structure": "a calculated one from the Alexandria database"}, "values": {"sites": {"Y": {"Vzz_1e21_V_per_m2": -11.6, "asymmetry": 0.03}, "Sc": {"Vzz_1e21_V_per_m2": -10.3, "asymmetry": 0.0, "Vzz_axis": "along c (towards a neighbouring N)", "isotope": "45Sc", "quadrupole_coupling_size_MHz": 54.9, "highest_NQR_line_MHz": 11.8}, "Zn": {"Vzz_1e21_V_per_m2": -0.12, "asymmetry": 0.0, "isotope": "67Zn", "quadrupole_coupling_size_MHz": 0.342, "highest_NQR_line_MHz": 0.102}, "N": {"Vzz_1e21_V_per_m2": -0.67, "asymmetry": 0.0, "isotope": "14N", "quadrupole_coupling_size_MHz": 0.332, "highest_NQR_line_MHz": 0.249}}}, "ground_state": {"method": "r²SCAN", "program": "dft", "energy_above_hull_meV_per_atom": 63, "magnetic_order": "none"}, "notes_on_the_results": {"notes": ["At Y, Zn and N, a coarser mesh of k-points may change the gradient by up to a quarter, or by 0.04 × 10²¹ V/m² where it is small."]}, "run_times": {"this_property": ["r²SCAN single point with electric field gradients, 2 runs (5 atoms): 20 s (1,936 k-points) and 35 s (3,744 k-points) on 4 vCPUs (AMD EPYC)."]}}